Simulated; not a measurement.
{"material": "amorphous Si₇₂Zr₂₁Al₇ oxynitride with 72% N", "nominal_atomic_percent": {"Al": 2.86, "N": 42.55, "O": 16.55, "Si": 29.45, "Zr": 8.59}, "how_its_cells_were_made": "The learned potential PET-MAD-S 1.6 cooled 6 melts of about 99 atoms (starting temperature 3600 to 4000 K) at 79 to 88 K/ps, with its pressure corrected to DFT's, to 45% of their starting temperature, and then to 300 K in a few ps. VASP, in r²SCAN+rVV10 without spin, then relaxed each glass's atoms and volume at 0 K. Springs kept the hot anions from pairing. So fast a quench leaves more disorder than a real glass has, and the composition may really crystallise or unmix.", "cell": "Number 3 of 6. One cell's values scatter about the glass's.", "atoms_in_the_cell": {"Al": 2, "N": 42, "O": 16, "Si": 29, "Zr": 9}, "structure": {"method": "A learned potential's quench, last relaxed in r²SCAN+rVV10 by our DFT code.", "cubic_cell_side_angstrom": 10.44, "positions_angstrom": {"Al": [[2.79, 5.94, 4.88], [8.41, 0.72, 0.24]], "N": [[4.41, 1.58, 5.32], [4.21, 7.04, 5.59], [2.02, 10.28, 0.9], [4.58, 10.13, 10.09], [5.21, 0.95, 2.66], [3.58, 4.04, 9.35], [10.16, 6.29, 3.07], [4.9, 3.66, 3.57], [10.31, 3.61, 8.84], [0.09, 1.04, 7.39], [5.45, 9.37, 4.26], [0.96, 8.92, 6.62], [1.2, 4.5, 1.06], [1.87, 2.34, 2.71], [1.12, 7.03, 0.64], [3.5, 8.44, 1.64], [8.87, 9.01, 3.96], [2.82, 10.23, 3.67], [0.08, 0.73, 3.02], [8.84, 4.5, 0.29], [7.97, 0.28, 2.02], [8.28, 4.68, 4.75], [4.71, 4.16, 6.58], [6.94, 7.29, 5.38], [7.41, 5.29, 7.33], [8.26, 9.75, 6.66], [6.41, 4.67, 10.18], [10.23, 2.1, 0.72], [9.61, 3.49, 3.07], [2.56, 6.13, 2.99], [5.95, 8.28, 8.17], [2.68, 4.01, 4.77], [4.53, 3.03, 1.07], [3.97, 5.78, 0.81], [1.53, 1.38, 5.35], [1.76, 1.56, 9.43], [9.3, 7.1, 6.06], [6.3, 8.19, 0.68], [3.07, 10.28, 7.05], [2.52, 8.27, 9.31], [8.73, 1.45, 4.89], [2.08, 3.18, 7.26]], "O": [[7.25, 10.1, 9.33], [5.21, 6.98, 3.1], [7.04, 3.03, 2.07], [8.14, 2.15, 7.37], [0.68, 6.79, 8.26], [9.17, 8.07, 1.34], [9.96, 10.25, 10.13], [7.6, 2.24, 10.1], [1.61, 6.51, 5.99], [0.9, 8.58, 2.89], [7.7, 5.8, 2.35], [10.42, 3.54, 5.69], [8.74, 7.23, 9.4], [5.86, 0.26, 7.09], [4.34, 1.98, 8.11], [3.76, 6.39, 8.17]], "Si": [[5.41, 7.7, 4.59], [8.95, 0.97, 6.58], [8.93, 0.3, 3.47], [1.55, 3.08, 5.67], [8.04, 5.91, 5.9], [6.9, 9.65, 7.7], [9.15, 3.16, 4.71], [4.34, 3.33, 5.11], [3.19, 9.18, 0.09], [2.24, 9.32, 2.37], [8.9, 5.11, 3.17], [9.82, 7.99, 2.84], [4.75, 4.46, 0.08], [0.87, 2.39, 8.21], [8.35, 8.43, 5.51], [0.39, 7.31, 6.7], [1.05, 6.0, 1.97], [1.63, 1.0, 3.75], [7.45, 3.6, 0.62], [5.9, 9.04, 9.75], [1.4, 0.13, 6.59], [5.52, 2.59, 2.43], [0.18, 2.34, 2.35], [10.36, 3.78, 0.11], [4.45, 0.33, 4.06], [3.68, 3.54, 7.76], [3.91, 6.86, 2.1], [4.4, 0.85, 6.87], [0.8, 0.79, 0.13]], "Zr": [[7.67, 6.61, 0.49], [10.41, 8.12, 9.88], [6.27, 9.61, 2.28], [3.03, 3.98, 2.5], [2.35, 6.02, 9.66], [5.49, 6.22, 7.17], [8.2, 3.8, 8.5], [2.94, 8.2, 7.26], [3.7, 1.63, 10.12]]}}, "density": {"method": "The volume that VASP's r²SCAN+rVV10 gave after the learned potential's quench.", "known_error": "It was 4% from the measured density (root mean square) in 45 oxide glasses and dense films.", "g_per_cm3": 3.7}, "thermal_conductivity": {"method": "Calculated by the harmonic theory of Allen and Feldman, in r²SCAN+rVV10 without spin, by our plane-wave PAW DFT code. That relaxed the cell's atoms again at its volume, to 0.003 eV/Å, and found its force constants by perturbation theory, at 500 eV and Γ. They were interpolated to 4×4×4 wavevectors, with the long-ranged forces of the Born charges. A mode's diffusivity sums its couplings to the others by the heat flux, and we gave that sum's delta function a Gaussian's standard deviation of 1.7 meV, which is four spacings of the lower half of the modes. The modes have Bose–Einstein statistics, and the structure is frozen at every temperature. Anharmonicity, the long free paths of sound waves, any electrons' heat and a film's interfaces are left out.", "known_error": "It usually reads low, and it failed its check on films. For about 55 bulk oxide glasses at room temperature, it gave a median 0.8 of the measured value, and 0.65 to 1.1 for eight in ten. About a quarter of those were measured as diffusivities, which we multiplied by our own heat capacities. For 19 oxide and nitride films the median was 0.8 too, but that range was 0.5 to 1.6, and it predicted the changes between one laboratory's films no better than assuming none. In–Zn and In–Ga–Zn oxides read 0.45 to 0.75, and no oxide of Hf or Zr could be checked. Other temperatures are nearly unchecked, and the cold values can be much lower still, as Si₃N₄'s was at 100 K.", "at_300_k_w_per_m_k": 1.04, "along_x_y_and_z_at_300_k_w_per_m_k": [0.984, 1.13, 1.01], "by_temperature_w_per_m_k": {"100 K": 0.41, "150 K": 0.635, "200 K": 0.809, "250 K": 0.94, "300 K": 1.04, "400 K": 1.18, "500 K": 1.26, "600 K": 1.31}}, "dielectric_response": {"method": "Perturbation theory in r²SCAN+rVV10 by our DFT code, on a shifted 2×2×2 mesh, with the ions' part from the harmonic modes at Γ. One soft mode can dominate that part in a cell.", "known_error": "These weren't themselves checked against measurements. In 356 oxide cells both constants were a median 2% above those of a method in VASP, whose static constant erred by about 25% against measured oxides. That one was 1.6 to 1.8 times too high for five of nine films with much La or Zr, and only 0.4 to 0.6 of the four highest measured constants, those of Nb₂O₅, SrTa₂O₆, LaLuO₃ and a bismuth borate.", "electronic_dielectric_constant": 4.45, "static_dielectric_constant": 14.1, "mean_born_charges_e": {"Al": 3.17, "N": -2.59, "O": -2.19, "Si": 3.31, "Zr": 4.61}}, "run_times": ["r²SCAN+rVV10 relaxation, perturbation theory with a field and Allen–Feldman sums in our DFT code (98 atoms): 360 s on 16 vCPUs (AMD EPYC)."]}